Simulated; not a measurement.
{"formula": "Li2Se", "space_group": "Fm-3m", "property": "dielectric response", "method": {"name": "r²SCAN perturbation theory, at 0 K", "program": "dft", "known_error": "In our tests against measurements, in r²SCAN, electronic permittivities of main-group and closed-shell compounds were typically 4% too high (65 crystals), and static ones under 20 were 4% off (85, mostly measured at room temperature)."}, "notes": ["The indices and the reflectance, at normal incidence, hold well below the gap and above the vibrations, and the polarisability is by Clausius and Mossotti's relation.", "The listed frequencies are harmonic, at Γ and transverse, with each degenerate set given once. Stability away from Γ wasn't calculated.", "The remaining notes are on the crystal's structure and ground state.", "The gap in r²SCAN is typically 20 to 30% too narrow, by our tests."], "caution": "The crystal's structure or ground state is in some doubt; see the notes after the results.", "values": {"static_permittivity": 7.58, "electronic_permittivity": 4.01, "ionic_permittivity": 3.57, "refractive_index": 2.0, "principal_refractive_indices": [2.001, 2.001, 2.001], "birefringence": 0.0, "reflectance_below_the_gap": 0.111, "electronic_polarisability_Å3_per_formula_unit": 6.4, "static_permittivity_tensor": [[7.58, 0, 0], [0, 7.58, 0], [0, 0, 7.58]], "electronic_permittivity_tensor": [[4.01, 0, 0], [0, 4.01, 0], [0, 0, 4.01]], "born_charges_e": [{"site": "Li", "mean": 0.96}, {"site": "Se", "mean": -1.92}], "infrared_active_frequencies_cm-1": [283], "permittivity_that_each_adds": [3.57], "other_optical_frequencies_cm-1": [350], "highest_polar_longitudinal_frequency_cm-1": 389}, "structure": {"cell": {"a": 5.985}, "sites": [["Li", "8c", 0.25, 0.25, 0.25], ["Se", "4a", 0, 0, 0]], "relaxed_in": "r²SCAN", "starting_structure": "a measured one from the Crystallography Open Database"}, "ground_state": {"method": "r²SCAN", "program": "dft", "energy_above_hull_meV_per_atom": 0, "magnetic_order": "none"}, "notes_on_the_results": {"notes": ["The ions' part of the static permittivity comes from the vibration at 283 cm⁻¹, whose kinetic energy is 85% Li and 15% Se.", "The lowest optical vibration's kinetic energy is 85% Li and 15% Se, and the highest one's 100% Li.", "The structure's symmetry forbids piezoelectricity.", "The remaining notes are on the crystal's structure and ground state.", "Learned potentials relaxed some other structures of this formula and put them higher, and DFT didn't calculate them, so one may still be lower."]}, "run_times": {"this_property": ["r²SCAN DFPT Γ-point phonons, permittivity and Born charges with their ground state (3 atoms, 6×6×6 k-mesh, further k-points of its own for the field's response): 11 s on 4 vCPUs (AMD EPYC)."]}}